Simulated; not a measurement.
{"formula": "Sc4FeIn3", "space_group": "P4/mmm", "property": "Bader charges", "method": {"name": "r²SCAN, with Bader's analysis of the density", "program": "our DFT code", "known_error": "In our tests on over 100 crystals, our DFT code's and VASP's mean charges of an element differed by 0.01 e in the median, and by about 0.3 e at most, in perchlorates, where our DFT code's match a calculation with all the electrons."}, "notes": ["Sites are numbered by element in the order of the structure's list, and are given only where an element's atoms differ by 0.05 e or more.", "A Bader charge is not an oxidation state: in a salt it's usually smaller, and in an alloy it also counts how the atoms share the space.", "Our own script averages the atoms' charges, and gives any maximum of the density on a bond between two like atoms of a non-metal or metalloid to those atoms.", "Electrons between the atoms, as in an electride, count as an atom's unless the density has a maximum there.", "The remaining notes are on the crystal's structure and ground state.", "r²SCAN puts the magnetic metals Cr, Fe and Co too low in energy beside many of their compounds, so one that has been made can seem unstable, most of all where that element is among its competing phases.", "r²SCAN can give a metal moments that are too large, or that the real one lacks, and can choose the wrong order."], "values": {"mean_charges_e": {"Sc": 1.32, "Fe": -1.55, "In": -1.25}, "charges_of_unlike_sites_e": {"Sc1": 1.35, "Sc2": 1.3, "In1": -1.29, "In2": -1.22}, "mean_basin_volumes_Å3": {"Sc": 13.0, "Fe": 23.0, "In": 30.7}}, "structure": {"cell": {"a": 3.276, "c": 15.566}, "sites": [["Sc", "2g", 0, 0, 0.0977], ["Sc", "2g", 0, 0, 0.3654], ["Fe", "1c", 0.5, 0.5, 0], ["In", "1d", 0.5, 0.5, 0.5], ["In", "2h", 0.5, 0.5, 0.2321]], "relaxed_in": "r²SCAN", "starting_structure": "a calculated one from the Alexandria database"}, "ground_state": {"method": "r²SCAN", "program": "our DFT code", "energy_above_hull_meV_per_atom": 42, "magnetic_order": "antiferromagnetic"}, "run_times": {"this_property": ["Our DFT code, r²SCAN single point with Bader charges (16 atoms, 256 k-points, spin-polarised): 35 s on 16 vCPUs (AMD EPYC)."]}}